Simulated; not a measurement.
{"formula": "Ba4PtO6", "space_group": "R-3c", "property": "infrared spectrum", "method": {"name": "r²SCAN, from the harmonic vibrations at Γ and the Born charges", "program": "dft", "known_error": "In our tests of r²SCAN on 200 measured infrared and Raman lines of 41 crystals, half of the frequencies were within 1.6% and nine in ten within 7%, soft ones worst, but no intensity was compared with a measurement."}, "notes": ["By symmetry, the optical modes are 4A1g + 10Eg, seen in Raman spectra alone; 6A2u + 11Eu, seen in infrared spectra alone; and 5A1u + 6A2g, seen in neither.", "The lines are at their harmonic, transverse frequencies. Stability away from Γ wasn't calculated. Intensities are areas, averaged over directions and for a mole of the formula as it's written. A relative one has the largest as 100, and is null where symmetry forbids the line. Brackets give the direction of the field that is absorbed. Only the main shares of the kinetic energy are given. A line with no motion named may still stretch bonds.", "The values leave out spin–orbit coupling.", "The remaining notes are on the crystal's structure and ground state.", "In our tests on compounds of Rh, Ir, Pd, Pt or Au with oxygen or a halogen, the gap in r²SCAN was typically 30 to 50% narrower than HSE06's, which may itself be too wide."], "structure": {"cell": {"a": 10.244, "c": 12.706}, "sites": [["Ba", "6a", 0, 0, 0.25], ["Ba", "18e", 0.3689, 0, 0.25], ["Pt", "6b", 0, 0, 0], ["O", "36f", 0.0217, 0.1769, 0.4057]], "relaxed_in": "r²SCAN", "starting_structure": "a measured one from the Crystallography Open Database"}, "values": {"infrared_active_lines": 17, "strongest_line_cm-1": 409, "its_intensity_km_per_mol": 2369, "total_intensity_km_per_mol": 6666, "highest_polar_longitudinal_frequency_cm-1": 522, "lines": [{"frequency_cm-1": 54, "symmetry": "Eg", "relative_intensity": null, "raman_active": true, "kinetic_energy": "Ba 92%"}, {"frequency_cm-1": 78, "symmetry": "Eu (⊥ c)", "relative_intensity": 2, "raman_active": false, "kinetic_energy": "Ba 91%"}, {"frequency_cm-1": 79, "symmetry": "A1g", "relative_intensity": null, "raman_active": true, "kinetic_energy": "Ba 99%"}, {"frequency_cm-1": 80, "symmetry": "Eg", "relative_intensity": null, "raman_active": true, "kinetic_energy": "Ba 100%"}, {"frequency_cm-1": 82, "symmetry": "A2g", "relative_intensity": null, "raman_active": false, "kinetic_energy": "Ba 100%"}, {"frequency_cm-1": 90, "symmetry": "A2u (∥ c)", "relative_intensity": 5, "raman_active": false, "kinetic_energy": "Ba 74%, Pt 21%"}, {"frequency_cm-1": 93, "symmetry": "Eu (⊥ c)", "relative_intensity": 12, "raman_active": false, "kinetic_energy": "Ba 64%, Pt 27%"}, {"frequency_cm-1": 94, "symmetry": "A2u (∥ c)", "relative_intensity": 0, "raman_active": false, "kinetic_energy": "Ba 92%"}, {"frequency_cm-1": 114, "symmetry": "Eu (⊥ c)", "relative_intensity": 3, "raman_active": false, "kinetic_energy": "Pt 73%, O 20%", "motion": "shifts PtO₆ groups"}, {"frequency_cm-1": 115, "symmetry": "A2g", "relative_intensity": null, "raman_active": false, "kinetic_energy": "Ba 97%"}, {"frequency_cm-1": 118, "symmetry": "Eg", "relative_intensity": null, "raman_active": true, "kinetic_energy": "Ba 99%"}, {"frequency_cm-1": 119, "symmetry": "A1u", "relative_intensity": null, "raman_active": false, "kinetic_energy": "Ba 97%"}, {"frequency_cm-1": 121, "symmetry": "Eu (⊥ c)", "relative_intensity": 6, "raman_active": false, "kinetic_energy": "Ba 91%"}, {"frequency_cm-1": 130, "symmetry": "A1u", "relative_intensity": null, "raman_active": false, "kinetic_energy": "Pt 80%, O 17%", "motion": "shifts PtO₆ groups"}, {"frequency_cm-1": 137, "symmetry": "Eu (⊥ c)", "relative_intensity": 19, "raman_active": false, "kinetic_energy": "Ba 77%"}, {"frequency_cm-1": 144, "symmetry": "Eg", "relative_intensity": null, "raman_active": true, "kinetic_energy": "Ba 99%"}, {"frequency_cm-1": 166, "symmetry": "A2u (∥ c)", "relative_intensity": 19, "raman_active": false, "kinetic_energy": "Ba 64%, Pt 24%"}, {"frequency_cm-1": 172, "symmetry": "A2g", "relative_intensity": null, "raman_active": false, "kinetic_energy": "Ba 94%"}, {"frequency_cm-1": 186, "symmetry": "A2g", "relative_intensity": null, "raman_active": false, "kinetic_energy": "O 97%", "motion": "turns PtO₆ groups"}, {"frequency_cm-1": 208, "symmetry": "A1g", "relative_intensity": null, "raman_active": true, "kinetic_energy": "O 99%", "motion": "turns PtO₆ groups"}, {"frequency_cm-1": 232, "symmetry": "Eg", "relative_intensity": null, "raman_active": true, "kinetic_energy": "O 97%", "motion": "turns PtO₆ groups"}, {"frequency_cm-1": 263, "symmetry": "Eg", "relative_intensity": null, "raman_active": true, "kinetic_energy": "O 96%", "motion": "turns PtO₆ groups"}, {"frequency_cm-1": 274, "symmetry": "A2u (∥ c)", "relative_intensity": 0, "raman_active": false, "kinetic_energy": "O 99%", "motion": "bends PtO₆ groups"}, {"frequency_cm-1": 293, "symmetry": "Eu (⊥ c)", "relative_intensity": 15, "raman_active": false, "kinetic_energy": "O 89%", "motion": "bends PtO₆ groups"}, {"frequency_cm-1": 297, "symmetry": "A1u", "relative_intensity": null, "raman_active": false, "kinetic_energy": "O 100%", "motion": "bends PtO₆ groups"}, {"frequency_cm-1": 308, "symmetry": "Eg", "relative_intensity": null, "raman_active": true, "kinetic_energy": "O 97%", "motion": "bends PtO₆ groups"}, {"frequency_cm-1": 313, "symmetry": "Eu (⊥ c)", "relative_intensity": 2, "raman_active": false, "kinetic_energy": "O 95%", "motion": "bends PtO₆ groups"}, {"frequency_cm-1": 331, "symmetry": "A2g", "relative_intensity": null, "raman_active": false, "kinetic_energy": "O 94%", "motion": "bends PtO₆ groups"}, {"frequency_cm-1": 347, "symmetry": "Eu (⊥ c)", "relative_intensity": 1, "raman_active": false, "kinetic_energy": "O 98%", "motion": "bends PtO₆ groups"}, {"frequency_cm-1": 354, "symmetry": "A2u (∥ c)", "relative_intensity": 33, "raman_active": false, "kinetic_energy": "O 91%", "motion": "bends PtO₆ groups"}, {"frequency_cm-1": 360, "symmetry": "Eg", "relative_intensity": null, "raman_active": true, "kinetic_energy": "O 100%", "motion": "bends PtO₆ groups"}, {"frequency_cm-1": 366, "symmetry": "Eu (⊥ c)", "relative_intensity": 0, "raman_active": false, "kinetic_energy": "O 97%", "motion": "bends PtO₆ groups"}, {"frequency_cm-1": 392, "symmetry": "A2u (∥ c)", "relative_intensity": 48, "raman_active": false, "kinetic_energy": "O 80%, Pt 19%", "motion": "stretches Pt–O antisymmetrically"}, {"frequency_cm-1": 409, "symmetry": "Eu (⊥ c)", "relative_intensity": 100, "raman_active": false, "kinetic_energy": "O 80%, Pt 19%", "motion": "stretches Pt–O antisymmetrically"}, {"frequency_cm-1": 415, "symmetry": "A1g", "relative_intensity": null, "raman_active": true, "kinetic_energy": "O 100%", "motion": "bends PtO₆ groups"}, {"frequency_cm-1": 426, "symmetry": "A1u", "relative_intensity": null, "raman_active": false, "kinetic_energy": "O 82%, Pt 18%", "motion": "stretches Pt–O antisymmetrically"}, {"frequency_cm-1": 447, "symmetry": "A1u", "relative_intensity": null, "raman_active": false, "kinetic_energy": "O 100%", "motion": "bends PtO₆ groups"}, {"frequency_cm-1": 461, "symmetry": "Eu (⊥ c)", "relative_intensity": 13, "raman_active": false, "kinetic_energy": "O 88%", "motion": "stretches Pt–O antisymmetrically"}, {"frequency_cm-1": 470, "symmetry": "Eg", "relative_intensity": null, "raman_active": true, "kinetic_energy": "O 100%", "motion": "stretches Pt–O antisymmetrically"}, {"frequency_cm-1": 482, "symmetry": "Eg", "relative_intensity": null, "raman_active": true, "kinetic_energy": "O 100%", "motion": "stretches Pt–O antisymmetrically"}, {"frequency_cm-1": 501, "symmetry": "A2g", "relative_intensity": null, "raman_active": false, "kinetic_energy": "O 100%", "motion": "stretches Pt–O symmetrically"}, {"frequency_cm-1": 513, "symmetry": "A1g", "relative_intensity": null, "raman_active": true, "kinetic_energy": "O 100%", "motion": "stretches Pt–O symmetrically"}]}, "ground_state": {"method": "r²SCAN", "program": "dft", "energy_above_hull_meV_per_atom": 0, "magnetic_order": "none"}, "notes_on_the_results": {"notes": ["The Born charges, as means over directions and each element's atoms, are 2.82 for Ba, 2.11 for Pt and −2.23 for O."]}, "run_times": {"this_property": ["r²SCAN DFPT Γ-point phonons, permittivity and Born charges with their ground state (22 atoms, 54 k-points, 54-point k-mesh for the density and further k-points of its own for the field's response): 72 s on 16 vCPUs (AMD EPYC)."]}}